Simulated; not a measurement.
{"formula": "C10H10AuCl5N2", "space_group": "Ibam", "property": "refractive index and optical absorption", "method": {"name": "r²SCAN+rVV10 by independent particles, moved to HSE06's gap, without excitons, local fields, phonons or spin–orbit coupling", "program": "dft", "known_error": "In our tests on three crystals of molecules or rare-gas atoms the refractive index was 6 to 9% too high, partly because their relaxed cells are denser than the measured ones."}, "notes": ["Local fields, which are strong in a molecule or a molecular ion, would lower the index most along its bonds, and can halve the birefringence. If p, d or f levels of Au form a band edge, spin–orbit coupling mixes them, which can brighten a weak or forbidden transition, though not one that parity forbids, and can shrink the spread between polarisations.", "The onsets rest on HSE06's gap, which is too narrow in such crystals, and leave out excitons, which lower a real edge and so take back much of that error, or reverse it. In our two tests, that gap lay 0.3 and 0.4 eV above the measured edge of absorption."], "caution": "The crystal's structure or ground state is in some doubt; see the notes after the results.", "structure": {"cell": {"a": 7.552, "b": 12.916, "c": 14.613}, "sites": [["N", "8g", 0, 0.2325, 0.25], ["H", "8g", 0, 0.1511, 0.25], ["H", "16k", 0.1226, 0.2342, 0.1236], ["H", "16k", 0.1248, 0.4288, 0.1173], ["Au", "4c", 0, 0, 0], ["C", "8g", 0, 0.443, 0.25], ["C", "16k", 0.0694, 0.2821, 0.1778], ["C", "16k", 0.0689, 0.3888, 0.1755], ["Cl", "4a", 0, 0, 0.25], ["Cl", "8j", 0.1368, 0.8406, 0], ["Cl", "8j", 0.2303, 0.5828, 0]], "relaxed_in": "r²SCAN+rVV10", "starting_structure": "a measured one from the Crystallography Open Database"}, "values": {"refractive_index_at_long_wavelengths": 1.89, "electronic_permittivity": 3.58, "refractive_index_at_589_nm": 1.97, "refractive_index_at_589_nm_by_polarisation": {"along a": 1.88, "along b": 2.18, "along c": 1.82}, "birefringence_at_long_wavelengths": 0.292, "birefringence_at_589_nm": 0.355, "abbe_number": null, "onset_of_direct_absorption_at_1_per_μm_eV": 3.28, "onset_above_band_gap_eV": 0.55, "onset_of_direct_absorption_at_10_per_μm_eV": 3.66, "direct_absorption_at_589_nm_per_μm": 0, "efficiency_of_an_ideal_solar_cell_0.5_μm_thick_by_direct_absorption_percent": 2.5}, "ground_state": {"method": "r²SCAN+rVV10", "program": "dft", "energy_above_hull_meV_per_atom": 183, "magnetic_order": "none"}, "notes_on_the_results": {"notes": ["Every transition is moved up by 0.93 eV, which makes the least direct gap 2.74 eV, as in HSE06. That is also its band gap, to within 0.02 eV.", "The transition across r²SCAN+rVV10's least direct gap, at Γ, is forbidden or nearly so: its Kane energy 2|p|²/m is under 0.01 eV. The first transition at that point whose mean Kane energy is 1 eV or more lies 2.17 eV higher.", "Direct absorption that is under 1 per μm, but can still matter in a thick piece, begins at the least direct gap of 2.74 eV.", "Some polarisation reaches 1 per μm at 3.27 eV, and at 3.80 eV all of them do, a spread of 0.54 eV. By axis, it is first reached at 3.28 eV along a, 3.27 eV along b and 3.80 eV along c.", "Up to 10 eV, the mean ε₂, smoothed by 0.1 eV, has peaks of 2.2 at 4.0 eV, 5.9 at 5.6 eV, 2.3 at 6.6 eV and 2.2 at 8.1 eV.", "The mean index rises by 0.0680 from 656 to 486 nm, for an Abbe number of 14.2, which doesn't count, since the crystal absorbs at or near those wavelengths.", "Sunlight (AM1.5G) offers 3.7 mA/cm² above the band gap of 2.73 eV, of which a film 500 nm thick on a mirror, with no reflection at its front, absorbs 1.1. With only the radiative loss of a perfect absorber with that gap, a film's efficiency would be 2.5%.", "The remaining notes are on the crystal's structure and ground state.", "In our tests on crystals of molecules, so narrow a gap in r²SCAN+rVV10 was typically 25 to 40% narrower than HSE06's."]}, "run_times": {"this_property": ["HSE06 single point with band energies (56 atoms, 3×3×3 k-mesh, bands at 5 k-points): 1.8 min on 32 vCPUs (Intel Xeon).", "r²SCAN+rVV10 single point with independent-particle optics (56 atoms, 32 k-points, 16-point k-mesh for the optics, 271 bands, k·p interpolation between the k-points): 71 s on 16 vCPUs (Intel Xeon).", "r²SCAN+rVV10 single point with independent-particle optics (56 atoms, 32 k-points, 1 k-point for the optics, 77 empty bands): 64 s on 16 vCPUs (Intel Xeon).", "Together these used 93 vCPU-minutes."]}}